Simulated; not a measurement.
{"formula": "Sr3Si2As4", "space_group": "C2/c", "property": "large polarons", "method": {"name": "r²SCAN+rVV10, by Fröhlich's model and Feynman's solution of it, from the band masses, the Born charges and the vibrations at Γ, with the response to a field in r²SCAN", "program": "dft", "known_error": "In our tests on six simple semiconductors and halides, the electrons' coupling lay within 20% of the value that follows from measurements in five (listed by Devreese, arXiv:cond-mat/0004497) and was half of it in CuCl (whose measured phonon we took from memory), and holes, edges of d or f bands and compounds of Pb, Bi or Po weren't tested."}, "notes": ["Spin–orbit coupling is left out. Where an edge is made of the levels of As, other than s levels, it can change that carrier's mass severalfold, and the other values change with the mass.", "Masses are in electron masses, at the polar phonons' energy from each band edge, and α is the Fröhlich coupling. The model leaves out short-range forces, which can trap a carrier whatever its α.", "Here k is in the reciprocal vectors of the cell that is given.", "The remaining notes are on the crystal's structure and ground state.", "The gap in r²SCAN+rVV10 is typically 20 to 30% too narrow, by our tests."], "caution": "Some of these results are doubtful; see the notes after them.", "structure": {"cell": {"a": 9.197, "b": 16.824, "c": 7.373, "beta": 122.49}, "sites": [["Sr", "4e", 0, 0.0582, 0.25], ["Sr", "4e", 0, 0.5655, 0.25], ["Sr", "4e", 0, 0.8136, 0.25], ["Si", "8f", 0.1514, 0.3209, 0.3441], ["As", "8f", 0.245, 0.4334, 0.2523], ["As", "8f", 0.2467, 0.1968, 0.2816]], "relaxed_in": "r²SCAN+rVV10", "starting_structure": "a measured one from the Crystallography Open Database"}, "values": {"electron_frohlich_coupling": 0.872, "electron_polaron_binding_meV": 21, "electron_polaron_mass_m_e": 0.49, "hole_frohlich_coupling": 0.861, "hole_polaron_binding_meV": 21, "hole_polaron_mass_m_e": 0.51, "mean_longitudinal_polar_phonon_meV": 24}, "ground_state": {"method": "r²SCAN+rVV10", "program": "dft", "energy_above_hull_meV_per_atom": 0, "magnetic_order": "none"}, "notes_on_the_results": {"notes": ["ε∞ is 8.43 and ε₀ is 14.4, and 1/ε∞ − 1/ε₀, as a mean over directions, is 0.0491. The longitudinal polar modes that screen most lie between 13 and 47 meV. One mean stands for them only roughly.", "Electrons, at Γ: the conductivity mass is 0.41, and α uses ⟨√m⟩² = 0.50. Summed over the polar modes, α is 0.87, and with a mean phonon of 23 meV the length √(ħ/2mω) is 18.0 Å. The polaron is bound by 20.6 meV, and its mass is 0.49. With the band's anisotropy, the coupling is taken to add to the polaron's mass as α = 1.06 would in a round band. By direction and band, the masses run from about 0.23 to 2.7 or more, so one mass stands for them only roughly.", "Holes, at Γ: the conductivity mass is 0.41, and α uses ⟨√m⟩² = 0.54. Summed over the polar modes, α is 0.86, and with a mean phonon of 24 meV the length √(ħ/2mω) is 17.2 Å. The polaron is bound by 20.9 meV, and its mass is 0.51. With the band's anisotropy, the coupling is taken to add to the polaron's mass as α = 1.21 would in a round band. By direction and band, the masses run from about 0.17 to 1.3 or more, so one mass stands for them only roughly. Another valley at a point near k = (0.44, 1, −0.19), 0.09 eV further from the gap, is left out.", "With so narrow a calculated gap, ε∞ and a light band's mass can be far off, and the polarons' values with them."]}, "run_times": {"this_property": ["r²SCAN+rVV10 finite-difference Γ-point phonons with their ground state (18 atoms, 48 k-points): 3.7 min on 16 vCPUs (AMD EPYC).", "r²SCAN DFPT permittivity and Born charges with their ground state (18 atoms, 48 k-points, further k-points of its own for the field's response): 6 s on one H100 GPU.", "r²SCAN+rVV10 single point with band energies, 7 runs (18 atoms, 3×3×3 k-mesh): from 10 s (bands at 20 k-points) to 22 s (bands at 105 k-points) on 16 vCPUs (AMD EPYC), summing to 91 s.", "Together these used 83 vCPU-minutes and 6 s of an H100."]}}